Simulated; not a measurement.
{"material": "amorphous Fe₅₅B₃₅Ta₁₀", "nominal_atomic_percent": {"B": 35.0, "Fe": 55.0, "Ta": 10.0}, "how_its_cells_were_made": "The learned potential PET-OMat-S 1.0 cooled 4 melts of about 100 atoms (starting temperature 3600 to 3800 K) at 98 to 100 K/ps, with its pressure corrected to DFT's, to 45% of their starting temperature, and then to 300 K in a few ps. VASP, in r²SCAN at one k-point, with collinear spin from a ferromagnetic start, then relaxed each glass's atoms and volume at 0 K. So fast a quench leaves more disorder than a real glass has, and the composition may really crystallise or unmix.", "cell": "Number 3 of 4. One cell's values scatter about the glass's.", "atoms_in_the_cell": {"B": 34, "Fe": 54, "Ta": 10}, "structure": {"method": "A learned potential's quench, relaxed in r²SCAN by VASP.", "cubic_cell_side_angstrom": 9.97, "positions_angstrom": {"B": [[9.61, 6.85, 8.16], [5.54, 4.53, 7.28], [5.55, 8.9, 6.62], [5.77, 5.82, 9.29], [3.02, 6.56, 4.27], [1.39, 8.99, 3.46], [4.47, 7.76, 7.42], [2.12, 9.83, 4.81], [0.49, 1.72, 6.12], [8.31, 6.53, 4.91], [8.67, 8.27, 0.87], [9.88, 2.98, 0.06], [5.24, 2.6, 2.37], [1.87, 3.08, 2.52], [3.84, 1.1, 1.95], [4.82, 4.17, 3.14], [3.12, 2.43, 9.11], [0.15, 6.29, 5.22], [2.85, 4.19, 9.2], [2.03, 6.83, 0.69], [4.43, 2.46, 5.7], [6.04, 8.54, 2.4], [6.38, 2.38, 8.72], [7.05, 4.39, 6.36], [1.21, 0.04, 6.32], [7.98, 1.23, 3.87], [3.46, 0.92, 0.09], [3.53, 7.58, 1.46], [3.01, 3.54, 5.37], [7.94, 3.89, 3.11], [7.33, 8.9, 6.93], [2.68, 7.2, 7.09], [0.4, 4.55, 5.53], [0.82, 6.66, 6.82]], "Fe": [[3.24, 9.22, 6.51], [1.65, 7.83, 5.23], [7.99, 9.46, 2.9], [1.95, 0.66, 8.41], [9.27, 0.32, 7.1], [3.75, 2.4, 3.74], [1.65, 5.97, 8.68], [2.26, 5.39, 5.87], [9.88, 6.49, 1.52], [4.83, 6.36, 3.09], [7.79, 6.54, 9.85], [6.85, 5.26, 4.31], [6.16, 2.62, 6.74], [7.15, 9.71, 0.68], [7.14, 0.56, 8.33], [2.81, 4.71, 3.39], [5.74, 0.56, 3.02], [1.87, 7.05, 2.71], [5.57, 7.2, 0.92], [0.09, 9.42, 1.95], [5.51, 1.7, 0.51], [6.16, 2.78, 4.31], [4.76, 4.68, 5.32], [0.53, 7.99, 9.83], [2.3, 9.49, 1.3], [7.89, 2.46, 0.09], [7.26, 0.6, 5.66], [8.5, 2.55, 7.76], [8.43, 8.46, 8.63], [1.24, 3.05, 4.54], [7.24, 2.18, 2.21], [4.39, 7.12, 5.55], [1.05, 8.5, 7.68], [4.95, 3.76, 9.18], [4.95, 0.54, 5.3], [7.58, 6.95, 2.43], [9.69, 5.05, 3.55], [8.92, 5.32, 6.71], [3.64, 3.45, 7.3], [9.57, 7.76, 3.77], [8.71, 4.44, 1.25], [9.06, 7.94, 6.23], [1.32, 4.52, 0.96], [1.94, 1.04, 3.11], [4.07, 5.8, 7.89], [3.73, 5.64, 0.45], [2.58, 1.54, 5.89], [4.72, 9.41, 0.94], [9.48, 4.88, 9.06], [1.68, 1.99, 0.64], [5.91, 8.39, 8.77], [9.92, 0.42, 4.55], [7.2, 4.39, 8.63], [3.61, 3.28, 1.27]], "Ta": [[3.78, 8.82, 3.49], [1.11, 3.27, 7.71], [6.63, 6.62, 7.04], [9.67, 2.27, 2.42], [4.58, 0.93, 8.01], [6.22, 4.57, 1.38], [3.21, 8.28, 9.19], [6.63, 8.17, 4.61], [8.64, 2.99, 5.19], [9.63, 0.58, 9.67]]}}, "density": {"method": "The volume that VASP's r²SCAN gave after the learned potential's quench.", "known_error": "Against 31 measured amorphous metals it was 3% high on average, and its root-mean-square error in a change was 9%.", "g_per_cm3": 8.7}}